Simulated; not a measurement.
{"formula": "Mg2Ge3O8", "space_group": "C2/m", "property": "point defect", "of": {"defect": "interstitial Mg"}, "method": {"name": "r²SCAN supercell at one k-point, searched from several starting structures in PBEsol, corrected for its size, and set against HSE06's band edges", "program": "VASP 6.6.1, with our DFT code for the band edges and the permittivity, and pydefect 0.10.1 for the correction", "known_error": "This sort of defect wasn't checked systematically, but donors' levels deeper than 0.1 eV were 0.4 eV from measured ones on average, and anion vacancies' 0.6 eV; formation energies were 0.5 eV off for Schottky and Frenkel pairs, nearly all in halides, and a like calculation of neutral oxygen vacancies was 0.8 eV off."}, "notes": ["Charges from +2 to 0 were calculated, in a supercell of 78 atoms whose images lie 9.8 Å apart. There, at one mean-value k-point, away from Γ, VASP relaxed six defect structures with PBEsol, and then, with r²SCAN, the best at each charge that the defect held. A relaxation stops, often at its first step in the second functional, once it is predicted to gain under 4 meV more in the first or 8 meV in the second, and that gain is counted. One that runs out of steps may have up to 50 meV left. The size correction (after Kumagai and Oba) uses a static permittivity of 7.5 to 10.8 by axis.", "Only its likeliest places were calculated, so a lower one may have been missed. Only the nearest neighbours are listed, so longer bonds may be left out. HSE06 often makes so wide a gap too narrow, by a few tenths of an eV or, in the widest, by over 2 eV, so levels may lie further from one edge or both than is given, and one just inside the true gap may be missed. The edges' error also passes into the formation energies of charged states, and of those with a shallow or localised carrier.", "The remaining notes are on the crystal's structure and ground state.", "The gap in r²SCAN is typically 20 to 30% too narrow, by our tests."], "caution": "Some of these results are doubtful; see the notes after them.", "values": {"host_band_gap_eV": 5.32, "stable_charges": [2, 1], "further_charges_may_be_stable": true, "transition_levels": [{"charges": "+2/+1", "above_valence_band_eV": null, "below_conduction_band_eV": null}], "formation_energy_with_fermi_level_at_valence_band_top_eV": {"+2": -3.77, "+1": null}, "formation_energy_with_fermi_level_in_mid_gap_eV": 1.54, "growth_for_these_energies": {"favours_the_defect": "most", "chemical_potentials_from_elements_at_0_K_eV": {"Mg": -3.58}, "in_equilibrium_with": ["the phases into which the crystal would decompose, in its place", "elemental Ge", "solid GeO₂ from the Materials Project", "solid MgGeO₃ from the Materials Project"]}, "opposite_growth": {"chemical_potentials_from_elements_at_0_K_eV": {"Mg": -5.2}, "in_equilibrium_with": ["the phases into which the crystal would decompose, in its place", "O₂ gas at 1000 K and 1 bar", "solid GeO₂ from the Materials Project", "solid MgGeO₃ from the Materials Project"], "adds_to_formation_energy_eV": 1.63}, "unpaired_electrons": {"+2": 0, "+1": 1}}, "structure": {"cell": {"a": 9.912, "b": 5.691, "c": 4.882, "beta": 102.67}, "sites": [["Mg", "4i", 0.2874, 0, 0.8953], ["Ge", "2a", 0, 0, 0], ["Ge", "4h", 0, 0.2603, 0.5], ["O", "4i", 0.0999, 0, 0.3728], ["O", "4i", 0.3946, 0, 0.5992], ["O", "8j", 0.1135, 0.2262, 0.8697]], "relaxed_in": "r²SCAN", "starting_structure": "a calculated one from the Alexandria database"}, "ground_state": {"method": "r²SCAN", "program": "our DFT code", "energy_above_hull_meV_per_atom": 37, "magnetic_order": "none"}, "notes_on_the_results": {"notes": ["Aligned by the mean electrostatic potential, HSE06's valence-band top lies 0.87 eV below r²SCAN's, and its conduction-band bottom 0.32 eV above r²SCAN's, whose gap is 4.13 eV with the supercell's settings. Unless it is said below, a deep level stays put while those edges move, so its depth changes by that edge's shift.", "It isn't known whether the defect can turn negative.", "At a charge of +2, it has 6 O at 1.98 to 2.31 Å. At a charge of +1 the defect has the localised electron. 39% of its orbital is on one Ge, with 54% in all on six O nearby. The Ge's 6 bonds to O, of 1.80 to 2.03 Å, change by between −0.01 and +0.44 Å. The Ge moves 0.24 Å relative to those neighbours.", "These energies put the crystal 37 meV per atom above its competing phases of other formulas, so it is taken as level with them, which narrows the chemical potentials' range or fixes them. From its element at 0 K, whatever else that would form, it costs 3.57 eV less.", "The following capture's numbers are only for information, and aren't settled, since the energy of one of its two charges isn't. At a charge of +1 the defect can capture a hole from the valence-band top, which frees 4.18 eV. The atoms then move, by 3.3 amu^½ Å in mass-weighted distance, and give 2.07 eV to phonons, so the emission peaks at 2.10 eV. Of that relaxation, 0.45 eV is the correction for the cell's size, mostly for the ions' polarisation beyond it. The motion and its forces are only those within the cell. By the forces that set off that motion, the phonons' mean energy is 59 meV, and so the Huang–Rhys factor is 35. That makes the band 0.82 eV wide at half its height in the cold, and 0.91 eV at 300 K. The two states' parabolas cross 0.53 eV up, which is the classical barrier to capture without light. Any error in HSE06's gap passes into these energies.", "These further numbers aren't settled. A state at a charge of 0 isn't counted, since this method can't put a further, loosely held electron on the same footing as the trapped first one. If it is counted, then by r²SCAN's own states, at +2, +1 and 0, without the trapped one, (+1/0) lies 0.28 eV inside the conduction band. A carrier in a wide orbital is counted from its band edge there, and moves with it from r²SCAN to HSE06. The energy of so spread an electron depends on the cell. At its one k-point, the perfect crystal's lowest empty level lies 0.70 eV above the conduction-band bottom.", "At a charge of +1 the electron is loosely trapped. In our tests such ones came out up to 1.1 eV deeper than in HSE06, so that charge's energy and levels aren't settled. Whether a charge more negative than +1 is stable isn't known, since that turns on an energy that this method can't give.", "These numbers aren't settled, and are only for information. With the Fermi level at the valence-band top, the formation energy came out at 0.40 eV at a charge of +1 and 5.66 eV or less at 0. A bound isn't a run's energy, but that of the next charge with a weakly bound carrier added. A localised carrier's energy is from an orbital of the distorted cell without it, and moves with its band edge from r²SCAN to HSE06. Counted from the valence-band top, the runs put the level (+2/+1) at 4.17 eV.", "O₂ is taken as no richer than at 1000 K and 1 bar, and all else is at 0 K. With the Fermi level less than 1.89 eV above the valence-band top its energy is below zero, so it would form until it had pushed the Fermi level back."]}, "run_times": {"this_property": ["Our DFT code, r²SCAN single point (13 atoms, 64 k-points): 5 s on 4 vCPUs (AMD EPYC 9R45).", "Our DFT code, HSE06 single point with band energies (13 atoms, 48 k-points, bands at 1 k-point): 29 s on 16 vCPUs (AMD EPYC).", "Our DFT code, r²SCAN single point with band energies (13 atoms, 150 k-points, bands at 4 k-points): 8 s on 4 vCPUs (Intel Xeon Platinum 8488C).", "Our DFT code, r²SCAN DFPT Γ-point phonons, permittivity and Born charges with their ground state (13 atoms, 64 k-points, further k-points of its own for the field's response): 82 s on 4 vCPUs (Intel Xeon Platinum 8259CL).", "pydefect, finite-size charge corrections, 10 runs: 2 to 11 s each on 4 vCPUs (AMD EPYC), summing to 36 s.", "Its runs, timed or not, include those on the perfect crystal, and any on an element, but not those behind its hull of competing phases."]}}